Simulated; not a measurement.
{"formula": "Cd3BeTe4", "space_group": "P-43m", "property": "point defect", "of": {"defect": "Te vacancy"}, "method": {"name": "DD-RSH-CAM supercell at one k-point, with the atoms held where r²SCAN+rVV10 left them after a search in PBEsol, and corrected for its size", "program": "VASP 6.6.1, with our DFT code for the band gap and the permittivities, and pydefect 0.10.1 for the correction", "known_error": "Seven anion vacancies' levels were 0.2 eV from measured ones on average."}, "notes": ["Charges from +2 to −4 were calculated, in a supercell of 48 atoms whose images lie 10.9 Å apart. There, at one mean-value k-point, away from Γ, VASP relaxed 20 defect structures with PBEsol, and then, with r²SCAN+rVV10, the best at each charge that the defect held. A relaxation stops, often at its first step in the second functional, once it is predicted to gain under 4 meV more in the first or 8 meV in the second, and that gain is counted. One that runs out of steps may have up to 50 meV left. The size correction (after Kumagai and Oba) uses a static permittivity of 10.2.", "Only the nearest neighbours are listed, so longer bonds may be left out.", "The remaining notes are on the crystal's structure and ground state.", "The gap in r²SCAN+rVV10 is typically 20 to 30% too narrow, by our tests.", "With spin–orbit coupling a gap in r²SCAN+rVV10 is usually too narrow, so it needn't be nearer the real one than the gap without."], "structure": {"cell": {"a": 6.294}, "sites": [["Cd", "3c", 0, 0.5, 0.5], ["Be", "1a", 0, 0, 0], ["Te", "4e", 0.2278, 0.2278, 0.2278]], "relaxed_in": "r²SCAN+rVV10", "starting_structure": "a calculated one, made by putting other elements into a structure from the Materials Project or the Crystallography Open Database and relaxing it with the learned potential PET-OMat"}, "values": {"host_band_gap_eV": 2.45, "stable_charges": [2, 0, -2], "transition_levels": [{"charges": "+2/0", "above_valence_band_eV": 0.89, "below_conduction_band_eV": 1.56}, {"charges": "0/-2", "above_valence_band_eV": 2.09, "below_conduction_band_eV": 0.37}]}, "ground_state": {"method": "r²SCAN+rVV10", "program": "our DFT code", "energy_above_hull_meV_per_atom": 30, "magnetic_order": "none"}, "notes_on_the_results": {"notes": ["VASP then ran DD-RSH-CAM on five of the defect's structures and on the perfect cell, with the atoms held. Those are the states that were stable in r²SCAN or might become so, and the hybrid hasn't tested any other charge. The valence-band top is the perfect cell's highest level, moved by r²SCAN's step from its k-point to the true top, and the gap of 2.5 eV is DD-RSH-CAM's by our DFT code. These values leave out spin–orbit coupling, which narrows the ground state's gap by 0.26 eV. DD-RSH-CAM's share of exact exchange falls from 100% at short range to 14% at long range, which is the inverse of the crystal's electronic permittivity, and is half way between at 0.4 Å.", "As the Fermi level rises through the gap, the defect's charge goes from +2 to 0, then −2. (+2/0) lies 0.89 eV above the valence-band top and 1.56 eV below the conduction-band bottom. It takes more than one electron at once (negative U), and there the charge +1 lies 0.55 eV higher. (0/−2) lies 2.09 eV above the valence-band top and 0.37 eV below the conduction-band bottom. It takes more than one electron at once (negative U), and there the charge −1 lies 0.29 eV higher.", "Counting from the valence-band top, the study from r²SCAN+rVV10's energies, in HSE06's gap of 2.1 eV, has (+2/0) at 0.54 eV; (0/−2) at 1.74 eV. That puts (+2/0) 1.55 eV and (0/−2) 0.36 eV below HSE06's conduction-band bottom.", "At a charge of +2, its nearest Be (at first 2.48 Å away) moves about 0.7 Å outwards, and its 3 nearest Cd (at first 2.82 Å away) move about 0.6 Å outwards. At a charge of 0, its nearest Be (at first 2.48 Å away) moves about 0.7 Å outwards, and its 3 nearest Cd (at first 2.82 Å away) move about 0.65 Å inwards. At a charge of −2, one Cd atom nearby moves 2.0 Å towards the site, and then has 1 Be at 2.48 Å and 2 Cd at 3.15 to 3.19 Å."]}, "run_times": {"this_property": ["Our DFT code, r²SCAN DFPT permittivity and Born charges with their ground state (8 atoms, 54 k-points, further k-points of its own for the field's response): 75 s on 4 vCPUs (Intel Xeon 6975P-C).", "Our DFT code, RPA@r²SCAN dielectric matrix at one q-point with its ground state (8 atoms, 4 k-points, 1,040 empty bands, 150 eV screening cutoff): 20 s on 16 vCPUs (AMD EPYC).", "Our DFT code, DD-RSH-CAM single point (8 atoms, 54 k-points): 24 s on 16 vCPUs (AMD EPYC).", "Our DFT code, DD-RSH-CAM's screened stand-in single point with band energies (8 atoms, 54 k-points, bands at 2 k-points): 56 s on 16 vCPUs (AMD EPYC).", "Our DFT code, r²SCAN single point, 2 runs (8 atoms): 6 s (54 k-points) and 12 s (256 k-points) on 4 vCPUs (AMD EPYC).", "Our DFT code, r²SCAN single point with band energies, 2 runs (8 atoms, 54 k-points): 6 s (bands at 8 k-points) and 7 s (bands at 19 k-points) on 4 vCPUs (AMD EPYC).", "Our DFT code, HSE06 single point with band energies (8 atoms, 54 k-points, bands at 2 k-points): 37 s on 16 vCPUs (AMD EPYC).", "Our DFT code, r²SCAN single point with band energies (8 atoms, 5×5×5 k-mesh, bands at 4 k-points): 9 s on 4 vCPUs (AMD EPYC).", "Our DFT code, r²SCAN DFPT Γ-point phonons, permittivity and Born charges with their ground state (8 atoms, 54 k-points, 6×6×6 k-mesh for the density and further k-points of its own for the field's response): 1.8 min on 4 vCPUs (AMD EPYC).", "pydefect, finite-size charge corrections, 26 runs: 2 to 3 s each on 4 vCPUs (AMD EPYC), summing to 66 s.", "Its runs, timed or not, include those on the perfect crystal, and the semilocal search for the defect's structures."]}}